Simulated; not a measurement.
{"formula": "Mn5Rh6Ga", "space_group": "Immm", "property": "Bader charges", "method": {"name": "r²SCAN, with Bader's analysis of the density", "program": "our DFT code", "known_error": "In our tests on over 100 crystals, our DFT code's and VASP's mean charges of an element differed by 0.01 e in the median, and by about 0.3 e at most, in perchlorates, where our DFT code's match a calculation with all the electrons."}, "notes": ["Sites are numbered by element in the order of the structure's list, and are given only where an element's atoms differ by 0.05 e or more.", "A Bader charge is not an oxidation state: in a salt it's usually smaller, and in an alloy it also counts how the atoms share the space.", "Our own script averages the atoms' charges, and gives any maximum of the density on a bond between two like atoms of a non-metal or metalloid to those atoms.", "Electrons between the atoms, as in an electride, count as an atom's unless the density has a maximum there.", "The remaining notes are on the crystal's structure and ground state.", "r²SCAN can give a metal moments that are too large, or that the real one lacks, and can choose the wrong order.", "r²SCAN's large moments on Mn made several metals' volumes over 5% too large in our tests."], "caution": "The crystal's structure or ground state is in some doubt; see the notes after the results.", "values": {"mean_charges_e": {"Mn": 0.83, "Rh": -0.78, "Ga": 0.55}, "charges_of_unlike_sites_e": {"Rh1": -0.75, "Rh2": -0.8}, "mean_basin_volumes_Å3": {"Mn": 10.4, "Rh": 17.3, "Ga": 11.3}}, "structure": {"cell": {"a": 4.324, "b": 5.95, "c": 12.964}, "sites": [["Mn", "2a", 0, 0, 0], ["Mn", "4i", 0, 0, 0.3303], ["Mn", "4j", 0.5, 0, 0.1661], ["Rh", "4h", 0, 0.2426, 0.5], ["Rh", "8l", 0, 0.2534, 0.1647], ["Ga", "2d", 0.5, 0, 0.5]], "relaxed_in": "r²SCAN", "starting_structure": "a calculated one from the Alexandria database"}, "ground_state": {"method": "r²SCAN", "program": "our DFT code", "energy_above_hull_meV_per_atom": 0, "magnetic_order": "antiferromagnetic"}, "notes_on_the_results": {"notes": ["The remaining notes are on the crystal's structure and ground state.", "In its magnetic order, a distortion strains the crystal by up to 0.3%, which is averaged out in the structure that is given."]}, "run_times": {"this_property": ["Our DFT code, r²SCAN single point with Bader charges (24 atoms, 288 k-points, spin-polarised): 2.5 min on 16 vCPUs (Intel Xeon)."]}}